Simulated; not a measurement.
{"step": "Al(CH3)2Cl* → Al(CH3)2* + Cl*", "covered_by": "N(CH3)2*, 5 in the cell, or 3.6 a nm²", "face": "Al₃Ti(110)", "about": "Part of a network of reactions for the thermal atomic layer deposition of Al3Ti on itself. The slab was cut from the crystal at rev-vdW-DF2's lattice (a = 3.833, c = 8.610 Å), and is 8.1 Å thick, with its lowest 57% of atoms held and Al outermost. In rev-vdW-DF2 it had the lowest surface energy of 23 endings of 9 low-index faces that aren't polar, each in its smallest cell, at chemical potentials midway between those of the film's equilibria with its two neighbouring solids. In rev-vdW-DF2's tests of this slab with Cl, CO and an adatom, a finer k-mesh than the energies' moved an energy of adsorption by up to 0.03 eV (1.9%), a wider cell (where the site was the same) by 0.007 eV (0.5%), and more held layers by 0.07 eV (4.5%), where the percentages are of those energies' mean size.", "method": "Plane-wave PAW DFT in our DFT code. rev-vdW-DF2 made the structures and vibrations, from starts that learned potentials proposed, and r²SCAN+rVV10, optB88-vdW and RPBE are single points on those structures. optB88-vdW is close kin to rev-vdW-DF2, so their agreement shows little. RPBE has no dispersion, so it binds large fragments too weakly, to the slab and to each other. A star marks what is adsorbed. Energies are electronic, with no zero-point energy unless they say so. PET-MAD ran with D3 dispersion. The slab is Al66Ti18, with its lowest 48 atoms held, in a cell of 1.40 nm² by 27.5 Å, with a dipole correction. Its k-mesh is 2×2 shifted for structures and 3×3 shifted for energies, which are extrapolated from a Gaussian smearing of 0.2 eV. Each energy had a search for lower electronic states. rev-vdW-DF2's also tested for a magnet, and the other methods have spin only where it found one. In a bond or a structure the slab's atoms are marked (s) and the layer's (l), and z is from the slab's highest atom under the layer alone. Atoms count as bonded within 1.22 times the sum of their covalent radii plus 0.1 Å, and hollows of different stacking aren't told apart. Wavenumbers are with the slab held still, so by the reduced mass the stretch of a bond to one of its atoms is too low, by up to about half where that atom is much the lighter. The layer is held still too, so the stretch of a heavy atom's bond to one of its light atoms can be several times too low. The layer's copies are spectators, and whatever the equation names is added to them. Every structure has that same count, which stay whole on the slab but are arranged anew, and its energy is taken against the layer alone, as its own search arranged it, which needn't be the lowest way. What is added can squeeze the spectators into the rest of a small cell, which can cost more than on a wide face at this coverage. Only a metal atom that is added, bare or in a complex, may bond to spectators, and not if one of its ligands is their like. Any other bond to one counts as another species, and so as another step. Whether such a layer would form, or last at a process's temperature, isn't tested here. Each reactant and product is at its lowest found, in a cell of its own with the whole layer. But Al(CH3)2Cl* was sought by landing the free molecule, so a lower form may lie behind a barrier. A path may pass through such a form, and the values still count from the given one.", "the_layer_alone_in_rev-vdW-DF2": {"copies_by_their_bonds": {"N to 2 Al": 5}}, "search": "The learned potential PET-MAD began 18 scans and 40 guesses with the bonds half made, tried tops in 64 further arrangements of the spectators, and refined the lowest. DFT tried 2 of its lowest paths, and a lower one may exist. Moves between sites, of the spectators too, are taken to be faster than the step.", "known_errors": ["Against 15 barriers of small molecules on Ru, Rh, Ir and NiAl, derived from measurements (three are those of functionals that match molecular beams, one of them RPBE), the mean absolute error was 0.41 eV (46% of the mean size) in rev-vdW-DF2, 0.50 (55%) in r²SCAN+rVV10, 0.35 (39%) in optB88-vdW and 0.16 (18%) in RPBE. On average rev-vdW-DF2 put the 7 from the gas 0.56 eV (77%) too low, the 5 splittings on the surface 0.29 eV (31%) too low and the 3 recombinations 0.28 eV (22%) too high. In rev-vdW-DF2, 29 differences between them of over 0.2 eV (0.87 on average) were 58% off, and 86% had the right sign. So rev-vdW-DF2 missed our pass mark (0.2 eV and 25%, with differences under 50% off and 85% right in sign). RPBE met it. Trends between faces are barely tested. No measured case had a halogen, a precursor or a large ligand, or was on Mo or a silicide.", "In all 26 whole reactions that were checked against tabulated enthalpies (of metal halides, carbonyls and RuO₄), all four methods put the way from the gaseous precursor to the film too far uphill, by a mean 1.6 to 1.9 eV a molecule (47% to 57% of the mean size). Their spread doesn't show this error, and how it's shared among the steps is unknown.", "That check is of clean faces. Among spectators only two values were checked, water's binding among O on Ru and CO's barrier to burning among O on Rh (with 0.44 of a layer, against the measured 0.5), and the mean absolute error was 0.18 eV (20% of the mean size) in rev-vdW-DF2, 0.33 (37%) in r²SCAN+rVV10, 0.18 (21%) in optB88-vdW and 0.27 (30%) in RPBE. These are too few for a pass.", "A lower arrangement may exist. A fragment that is no step's reactant has seldom had such a start.", "Of 161 random states and tops on covered faces, a search twice as long from another seed found one lower by over 0.1 eV for 29 (18%), by 1.12 eV at most, and only a higher one for 25. It found one for 1 of the 2 that had none.", "In 14 random cases with no spin in the narrower cells, VASP's r²SCAN+rVV10 gave the saddles' heights over their two ends within 0.008 eV of this program's on average (1.0% of their mean size), and 0.04 eV at worst."], "outcome": "The top is a saddle that was converged on DFT's forces, with a negative curvature along its mode. DFT relaxations from its two sides gave the structures before and after it. Those could stop at 0.05 eV/Å, so either may be a shelf and no true minimum.", "top_above_the_reactants_eV": {"covered": {"rev-vdW-DF2": 0.37, "r²SCAN+rVV10": 0.39, "optB88-vdW": 0.36, "RPBE": 0.91, "range": "0.55 eV, 108% of their mean size (0.03 eV without RPBE)"}}, "top_above_the_free_molecule_eV": {"covered": {"rev-vdW-DF2": -0.17, "r²SCAN+rVV10": -0.2, "optB88-vdW": -0.35, "RPBE": 1.16, "range": "1.51 eV, 321% of their mean size (0.18 eV without RPBE)", "signs": "differ, but only by RPBE's"}}, "rates": {"about": "By transition-state theory, at kT/h over the highest in free energy of the top and the two sides, with no tunnelling, diffusion or count of equivalent paths. Where two fragments meet, a constant is per site, and is to be multiplied by both coverages. The adsorbate's atoms vibrate harmonically on a rigid slab, with imaginary modes and those under 50 cm⁻¹ raised to that, which understates the entropy of what is loosely bound. They leave out the layer's own vibrations and the entropy of its arrangements. The products apart have no energy here, so no rise to them is counted.", "°C": [200, 300, 400], "forward": {"rev-vdW-DF2_zero_point_change_to_the_top_eV": 0.02, "rev-vdW-DF2_prefactor_over_the_top_at_300_°C_per_s": "2.9e+10", "log10_rate_constant_per_s": {"rev-vdW-DF2": [6.3, 7.0, 7.5], "r²SCAN+rVV10": [6.0, 6.8, 7.3], "optB88-vdW": [6.4, 7.1, 7.6], "RPBE": [0.6, 2.3, 3.5], "range": [5.8, 4.8, 4.1], "range_without_RPBE": [0.4, 0.3, 0.3]}}, "from_the_gas": {"about": "Of an ideal gas that is trapped at every collision, and then either leaves or takes this step, on 15 sites a nm². It assumes a free way to where the path begins, which may be a ready hole in the layer, so the real chance may be orders of magnitude lower.", "collisions_per_site_and_s_at_10_Pa": [8400.0, 7600.0, 7000.0], "log10_chance_per_collision_if_the_way_in_is_free": {"rev-vdW-DF2": [-5.3, -5.4, -5.5], "r²SCAN+rVV10": [-5.0, -5.2, -5.3], "optB88-vdW": [-3.4, -3.9, -4.2], "RPBE": [-19.5, -17.2, -15.5], "range": [16.1, 13.3, 11.3], "range_without_RPBE": [1.9, 1.5, 1.3]}}}, "in_rev-vdW-DF2": {"apart": {"Al(CH3)2Cl*": "it lies clear of the slab", "Al(CH3)2*": "Al to 3 Al and 1 Ti; C to 1 Al; Al to a spectator's N"}, "along_the_path": {"before": {"eV_against_the_top_on_the_structures_mesh": -0.37, "parting_Al1–Cl10_Å": 2.32, "bonded": "Cl to 1 Al; Al to a spectator's N"}, "top": {"eV_against_the_top_on_the_structures_mesh": 0.0, "parting_Al1–Cl10_Å": 2.87, "bonded": "Cl to 1 Al; Al to a spectator's N"}, "after": {"eV_against_the_top_on_the_structures_mesh": -0.34, "parting_Al1–Cl10_Å": 3.71, "bonded": "Al to 2 Al and 1 Ti; Cl to 2 Al; Al to a spectator's N"}}, "at_the_top": {"bonds_to_the_slab_Å": {"Cl10–Al(s)": [2.29]}, "own_bonds_Å": {"Al1–C2": 1.99, "Al1–C6": 1.98}, "bader_charge_e": -0.22, "bader_charges_e": {"Al1": 2.11, "C2": -0.69, "C6": -0.67, "Cl10": -0.85}, "work_function_eV": {"the_layer_alone": 3.06, "with_it": 3.64}, "wavenumbers_cm-1": "65i 67 92 108 136 161 178 206 222 243 254 293 550 565 627 649 684 704 1163 1176 1390 1403 1404 1412 2922 2929 2988 2989 3006 3044", "to_the_nearest_spectators_Å": ["Al1–N(l) 1.99", "H3–H(l) 2.04", "H5–H(l) 2.29"], "structure_Å": "Al1 0.00 0.00 2.51; C2 1.49 1.17 3.12; H3 2.25 0.51 3.58; H4 1.10 1.82 3.92; H5 2.01 1.82 2.40; C6 -0.53 -1.21 3.99; H7 -0.92 -2.19 3.68; H8 0.39 -1.40 4.56; H9 -1.26 -0.76 4.68; Cl10 1.73 -2.27 2.16; Al(s) 1.04 -2.53 -0.01; N(l) -1.59 1.15 2.16; H(l) 3.78 0.19 2.27; H(l) 2.27 3.96 1.60"}}, "notes": ["Al(CH3)2Cl* is bound differently on the clean face (Al to 4 Al and 1 Ti; Cl to 2 Al), so the two faces' values are of unlike states.", "The clean face's top is no saddle.", "The two faces' tops are bound in unlike ways, so their difference includes a change of path.", "Where a top lies below the reactants or the products, the barrier is only the rise to the higher of those.", "In RPBE the reactant lies above the free molecule at this structure, so barriers and rates from that state mean little there."], "doubts": ["The barrier to getting through the layer from the gas has no estimate here, and may be what limits this step.", "Some of these results are doubtful; see the notes after them."], "notes_on_the_results": {"doubts": ["In rev-vdW-DF2 2 of 5 starts of Al(CH3)2Cl* didn't stay as they were. The lowest of those became Al(CH3)Cl* + CH3*, 0.15 eV above the given state, which may be short-lived.", "In rev-vdW-DF2 3 of 4 starts of Al(CH3)2Cl* on the clean face didn't stay as they were. The lowest of those became Al(CH3)Cl* + CH3*, 0.35 eV below the given state, which may be short-lived.", "In rev-vdW-DF2 1 of 5 starts of Al(CH3)2* didn't stay as they were. The lowest of those became Al(CH3)* + CH3*, 0.15 eV above the given state, which may be short-lived.", "In rev-vdW-DF2 4 of 6 starts of Al(CH3)2* on the clean face didn't stay as they were. The lowest of those became Al(CH3)* + CH3*, 0.07 eV below the given state, which may be short-lived."]}, "run_times": ["a search for a fragment's layers with the learned potential PET-MAD (174 atoms): 5,195 s on 16 vCPUs (AMD EPYC).", "anneals by molecular dynamics, and relaxations with a learned potential, and not DFT (129 atoms): 114 s on one shared H100.", "relaxations with a learned potential, and not DFT (129 atoms): 2 s on one shared H100.", "rev-vdW-DF2 relaxation of a slab in our DFT code, 5 runs (129 atoms): 82 to 165 s each on 16 vCPUs (AMD EPYC, Intel Xeon).", "rev-vdW-DF2 single point on a slab in our DFT code, with a search for lower electronic states, 4 runs (129 to 139 atoms): 27 to 338 s each on 16 vCPUs (AMD EPYC, Intel Xeon).", "a search for a fragment's poses with the learned potential PET-MAD (94 atoms): 1,115 s on 16 vCPUs (Intel Xeon).", "a search for a step's saddles with the learned potential PET-MAD, 2 runs (94 to 139 atoms): 1,293 to 2,788 s each on 16 vCPUs (Intel Xeon).", "a search for a fragment's poses among spectators with the learned potential PET-MAD (139 atoms): 1,446 s on 16 vCPUs (Intel Xeon).", "rev-vdW-DF2 search for a saddle and its ends in our DFT code, with the learned potential PET-MAD choosing the steps (139 atoms): 1,221 s on 16 vCPUs (Intel Xeon).", "r²SCAN+rVV10 single point on a slab in our DFT code, with a search for lower electronic states, 2 runs (129 to 139 atoms): 137 to 153 s each on 16 vCPUs (AMD EPYC).", "optB88-vdW single point on a slab in our DFT code, with a search for lower electronic states, 2 runs (129 to 139 atoms): 68 to 131 s each on 16 vCPUs (Intel Xeon).", "RPBE single point on a slab in our DFT code, with a search for lower electronic states, 2 runs (129 to 139 atoms): 42 to 51 s each on 16 vCPUs (AMD EPYC).", "rev-vdW-DF2 force constants of an adsorbate by finite differences in our DFT code, 2 runs (139 atoms): 450 to 630 s each on 16 vCPUs (AMD EPYC, Intel Xeon)."]}